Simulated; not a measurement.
{"formula": "MgRhAl11", "space_group": "C2/m", "property": "plasma frequency and Fermi velocity", "method": {"name": "r²SCAN", "program": "The DFT code and BoltzTraP2 26.3.1", "known_error": "In our tests on 28 metals, its plasma frequencies missed the measured ones by 13% in the median and were mostly too high, most of all in the magnets Fe and FeSn, at 1.7 and 2.6 times the measured."}, "notes": ["BoltzTraP2 interpolated the bands from 16329 irreducible k-points. The sums over the Fermi surface are at 300 K, without spin–orbit coupling. The plasma frequency is Drude's, unscreened. All electrons are taken to have one mean free path λ, which isn't calculated. Correlations that make electrons heavier are left out."], "values": {"plasma_frequency_eV": 5.85, "rms_fermi_velocity_1e5_m_per_s": 7.59, "resistivity_times_mean_free_path_1e-16_ohm_m2": 11.7, "lowest_plasma_frequency_eV": 4.94, "highest_plasma_frequency_eV": 6.62, "resistivity_times_mean_free_path_along_best_axis_1e-16_ohm_m2": 9.45, "resistivity_times_mean_free_path_along_worst_axis_1e-16_ohm_m2": 15.6}, "structure": {"cell": {"a": 5.181, "b": 12.838, "c": 6.872, "beta": 110.13}, "sites": [["Mg", "2a", 0, 0, 0], ["Rh", "2d", 0, 0.5, 0.5], ["Al", "2c", 0, 0, 0.5], ["Al", "4e", 0.25, 0.25, 0], ["Al", "8j", 0.103, 0.3939, 0.2173], ["Al", "8j", 0.1758, 0.1731, 0.3557]], "relaxed_in": "r²SCAN", "starting_structure": "a calculated one from the Alexandria database"}, "ground_state": {"method": "r²SCAN", "program": "dft", "energy_above_hull_meV_per_atom": 89, "magnetic_order": "none"}, "notes_on_the_results": {"notes": ["The plasma frequency is 6.62 eV along [101], 5.86 at 18° from [10−1] and 4.94 along b, with a root mean square of 5.85. On their own k-mesh, these sums have 0.37 states per eV and atom at the Fermi level.", "The resistivity times λ is 9.45 × 10⁻¹⁶ Ω m² at 18° from the normal to the ab plane, 11.7 at 18° from a and 15.6 along b, with a harmonic mean of 11.7."]}, "run_times": {"this_property": ["r²SCAN single point with band energies, 23 runs (13 atoms, 240 k-points): from 7 s (bands at 320 k-points) to 54 s (bands at 1,815 k-points) on 16 vCPUs, summing to 10 min.", "BoltzTraP2, band interpolation and Boltzmann transport, 4 runs (13 atoms, 8 bands): from 6 s (114 irreducible k-points) to 24 s (2,051 irreducible k-points) on 4 vCPUs (Intel Xeon), summing to 51 s.", "BoltzTraP2, band interpolation and Boltzmann transport, 2 runs (13 atoms, 8 bands): 1.8 min (5,863 irreducible k-points) and 15 min (16,329 irreducible k-points) on 32 vCPUs.", "Together these used 12 vCPU-hours."]}}